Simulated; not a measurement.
{"formula": "Nd2MgFeO6", "space_group": "P2_1/c", "property": "magnetic ground state among collinear orders", "method": {"name": "r²SCAN+U (U = 2.5 eV on Fe)", "program": "our DFT code", "known_error": "On oxides and halides with a U in our tests, it told rightly whether a magnet has a net moment or is an antiferromagnet in 158 of 184, missed measured ordered moments by 0.3 μB on average, and gave an order to 10 of 11 that really have none. Its competing phases and elements may have used any of our builds. Put on one zero, their energies agreed within 0.13 meV per atom in nine of ten, but about one magnetic run in fifty ended in another state."}, "notes": ["The moments are spins alone, and a site's is that within a sphere whose radius is about 0.4 of its atom's shortest bond.", "A label such as O2 counts that element's sites, in the structure's order.", "Nd is calculated as trivalent, with its 4f electrons held in the core, so their moment and levels are left out. Its PAW file is pslibrary's, regenerated with an added f projector that was set by agreement with VASP.", "In our tests on oxides, the gap in r²SCAN with a U missed measured ones by 0.5 eV on average, and was about as often too wide as too narrow."], "caution": "Some of these results are doubtful; see the notes after them.", "structure": {"cell": {"a": 5.434, "b": 5.699, "c": 9.334, "beta": 125.35}, "sites": [["Nd", "4e", 0.2359, 0.0602, 0.7512], ["Mg", "2a", 0, 0, 0], ["Fe", "2d", 0.5, 0, 0.5], ["O", "4e", 0.1766, 0.1922, 0.4585], ["O", "4e", 0.2461, 0.701, 0.4523], ["O", "4e", 0.3467, 0.0199, 0.2631]], "relaxed_in": "r²SCAN+U (U = 2.5 eV on Fe)", "starting_structure": "a calculated one from the Open Quantum Materials Database"}, "values": {"magnetic_order_without_4f_moments": "antiferromagnetic", "kind_of_order_is_decided_in_this_method": true, "net_moment_without_4f_moments_μB_per_formula_unit": 0.0, "site_moments_without_4f_moments_μB": {"Fe": [3.33, -3.33], "O2": [0.12, -0.12]}, "list_of_orders": [{"order": "the ground state's order (spins opposed in all of the Fe–Fe pairs at 5.43 Å, half at 5.48 Å and all at 5.70 Å)", "energy_meV_per_magnetic_atom": -2.2}, {"order": "spins opposed in none of the Fe–Fe pairs at 5.43 Å, half at 5.48 Å and all at 5.70 Å", "energy_meV_per_magnetic_atom": -1.6}, {"order": "spins opposed in all of the Fe–Fe pairs at 5.43 Å, half at 5.48 Å and none at 5.70 Å", "energy_meV_per_magnetic_atom": -1.1}, {"order": "parallel spins", "energy_meV_per_magnetic_atom": 0}]}, "ground_state": {"method": "r²SCAN+U", "program": "our DFT code", "energy_above_hull_meV_per_atom": 21}, "notes_on_the_results": {"notes": ["By their coarse meshes of k-points, the list's energies can be several meV off.", "Spins are opposed in all of the Fe–Fe pairs at 5.43 Å and in half at 5.47 Å. The spins form alternating (1 1 −1) layers, 3.9 Å apart.", "This is the lowest state found from nine collinear starts. The list's distances and energies, per Fe, are from rougher runs with fewer k-points, on the structure relaxed from parallel spins. With the two compared states relaxed and with the full k-points, this state lies 2.4 meV per Fe below parallel spins. The list leaves out further states, from +1.3 up.", "The electrons with a U may settle in several states, and this is the lowest that a search found in this cell."]}}